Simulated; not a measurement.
{"formula": "LiTlNpBr5", "space_group": "C2/c", "property": "effective masses", "method": {"name": "r²SCAN+rVV10 without spin–orbit coupling or phonons, as the bare bands' conductivity masses, averaged over each edge's carriers at 300 K", "program": "The DFT code and BoltzTraP2 26.3.1"}, "notes": ["A carrier's mass is the harmonic mean over directions.", "The distance to the next band is the least at one k-point, among the states within 0.1 eV of the edge.", "A density-of-states mass is that of one band with both spins which would hold as many carriers.", "The moments are held in their order, which a real crystal may have lost at 300 K. Another order, even of nearly the same energy, can halve or double a heavy mass.", "Values are capped at 50 mₑ. A heavier mass is only rough, and the interpolation's noise can make it far too light.", "In reality an actinide's 5f bands are much changed by spin–orbit coupling and by correlation, which are left out, so the figures for any edge that is made of them are only a rough guide.", "Coordinates of k are in the reciprocal axes of the conventional cell.", "The remaining notes are on the crystal's structure and ground state.", "A partly filled 5f shell has several states in r²SCAN, and a calculation can end in one that is up to 0.1 eV per atom above the lowest, with another gap and another ranking of the magnetic orders.", "The ground state's moments on neptunium are the spins alone, without the orbital moments that spin–orbit coupling brings. The real moments on neptunium, and their order, may be quite different, or they may vanish.", "r²SCAN puts the filled 5f levels of neptunium too high and the empty ones too low, so the real gap may be much wider than r²SCAN's, as it was by 1.5 to 2 eV in our tests of three dioxides.", "With spin–orbit coupling a gap in r²SCAN+rVV10 is usually too narrow, so it needn't be nearer the real one than the gap without.", "r²SCAN+rVV10 can choose the wrong magnetic order, or give one to a crystal that really has none."], "caution": "Some of these results are doubtful; see the notes after them.", "structure": {"cell": {"a": 9.064, "b": 12.554, "c": 10.195, "beta": 110.71}, "sites": [["Li", "4e", 0, 0.315, 0.25], ["Tl", "4e", 0, 0.6284, 0.25], ["Np", "4a", 0, 0, 0], ["Br", "4e", 0, 0.8935, 0.25], ["Br", "8f", 0.1318, 0.2002, 0.125], ["Br", "8f", 0.1807, 0.4279, 0.4546]], "relaxed_in": "r²SCAN+rVV10", "starting_structure": "a calculated one from the Alexandria database"}, "values": {"electron_mass_mₑ": "over 50", "electron_masses_by_direction_mₑ": {"at 5° from c": 38, "at 5° from the normal to the bc plane": "over 50", "along b": "over 50"}, "electron_density_of_states_mass_mₑ": 18, "effective_density_of_conduction_states_at_300_K_per_cm3": 2e+21, "conduction_bottom_at": "near k = (0.27, 0, −0.22)", "distance_to_the_next_conduction_band_of_its_spin_eV": 0.0, "distance_to_the_conduction_bottom_of_the_other_spin_eV": 0.68, "hole_mass_mₑ": 8.0, "hole_masses_by_direction_mₑ": {"at 2° from c": 3.1, "at 2° from the normal to the bc plane": 32, "along b": 46}, "hole_density_of_states_mass_mₑ": 4.7, "effective_density_of_valence_states_at_300_K_per_cm3": 2.6e+20, "valence_top_at": "Γ", "distance_to_the_next_valence_band_of_its_spin_eV": 0.01, "distance_to_the_valence_top_of_the_other_spin_eV": 1.67}, "ground_state": {"method": "r²SCAN+rVV10", "program": "dft", "energy_above_hull_meV_per_atom": 81, "magnetic_order": "ferromagnetic", "kind_of_order_is_decided_in_this_method": false}, "notes_on_the_results": {"notes": ["The conduction band comes within 0.02 eV of its bottom at Γ too.", "Electrons, whose edge lies at a point near k = (0.27, 0, −0.22): 37.6 mₑ at 5° from c, 110 at 5° from the normal to the bc plane and 700 along b, with a harmonic mean of 81. Their band comes within 0.02 eV of that edge at Γ, where the gap counts as direct. Their density-of-states mass, that of one band with both spins which would hold as many carriers as all their valleys do, is 18.5 mₑ. At the edge's own wavevector, the next band of its spin lies 0.02 eV higher. Among the states within 0.1 eV of the edge, that vertical distance falls to zero. The other spin's edge lies about 0.68 eV higher.", "HSE06 puts a band edge in another valley, so the masses may differ from these.", "The gap of these bands, 1.78 eV, is well under HSE06's, 3.53, so their edges may be other states than the real ones, or have other shapes.", "The remaining notes are on the crystal's structure and ground state.", "The magnetic order is undecided, since the lowest states are too close to rank with confidence.", "The magnetic order is in doubt, since the runs that ranked the orders may have filled the orbitals differently."], "on_the_method": {"known_error": "We have no test on magnets or on bands as narrow as its electrons' and holes', whose masses depend strongly on the functional, and whose real carriers often hop as small polarons."}}, "run_times": {"this_property": ["r²SCAN+rVV10 single point with band energies, 6 runs (16 atoms, 84 k-points, spin-polarised): from 10 min to 18 min (both of those: bands at 320 k-points) on 16 vCPUs (Intel Xeon), summing to 78 min.", "BoltzTraP2, band interpolation and Boltzmann transport (16 atoms, 14 bands, 296 irreducible k-points): 4 s on 4 vCPUs (AMD EPYC).", "Together these used 21 vCPU-hours."]}}